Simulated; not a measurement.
{"film": "amorphous In–Ga–Zn oxide (In:Ga:Zn = 1:2:1)", "defect": "one added H", "method": "Plane-wave PAW DFT in VASP 6.6.1, with the potentials In_d, Ga_d_GW, Zn, O and H, at 450 eV, in a periodic amorphous cell of about 72 metal atoms, made self-consistent at the one k-point (¼, ¼, ¼). Each run begins with a rough one in PBEsol, which in a charged cell gives a BRMIX warning, as it starts from neutral atoms. Every run is a single point at a structure that r²SCAN relaxed in our DFT code, in a cell that a learned potential had quenched. A defect's structure is a minimum from a search about one site. It needn't be the lowest there, nor its charge the stable one. The cell has one defect for about 100 O, and a uniform background cancels any charge. Its O are matched to the perfect film's by the least movement, which also names any vacant site, and a distance from the defect is from the nearest of that site and its H. r²SCAN and LAK are meta-GGAs, and HSE06 is a screened hybrid. A quadrupole coupling, as NMR sees it, is C_Q = eQV_zz/h, where V_zz is the largest principal value in size of the electric field gradient at the nucleus, with the atoms at rest and no spin. η is that tensor's asymmetry, from 0 to 1, and near 1 the sign of C_Q means little. Q is 2.85783 for ²H, −25.58 for ¹⁷O, 772 for ¹¹⁵In, 107 for ⁷¹Ga and 122 for ⁶⁷Zn, in mb (Pyykkö, Mol. Phys. 116, 1328, 2018), the last good to 8%. The cores are frozen, so their polarisation is left out. The atoms described are any H, any hydroxyl's O, the nearest metal to any H on metal and, where electrons are trapped, the nearby metal or pair of metals whose spheres gain most s electrons in r²SCAN. Beside an H, those must also match the metals that hold the electrons in our DFT code. If that leaves no O or no metal, the most changed one is added, which is that within 4 Å whose 1s level the defect moves most, up or down. In, Ga and Zn count as bonded to O within 2.65, 2.35 and 2.5 Å, and to H within 2.45, 2.2 and 2.25, and H to O within 1.3.", "film's_making": "The film is modelled by 8 cubic, periodic and stoichiometric cells of 171 atoms, with no surface and no hydrogen of their own. A learned potential cooled each from a melt, at 10 K/ps from 1,900 to 700 K, at no pressure. r²SCAN relaxed the cells to zero pressure, though a cube keeps a shear stress of about 1 GPa, and aged them: it put a vacancy (neutral, and +2) or a proton at each O, or a hydride beside each metal atom, relaxed, undid that and relaxed again, and kept any form that was over 0.04 eV lower with no O–O or metal–metal bond. A wider search can still find lower ones. A sputtered or ALD film isn't made so, and its structure may differ.", "known_errors": "Against PySCF's r²SCAN with all electrons in 11 small molecules, the gradients at In, Ga and Zn were on average 10 to 12% too small with the usual potentials, and 2 to 4% with semicore ones, which free the next s and p shells. With either they were about 4% too small at O, and 3% too large at H. In four cells of amorphous InGaZnO₄, semicore potentials raised In's by 10%, Ga's by 9% and Zn's by 4%. No value here is corrected for that. In five defects' cells with the usual potentials, a cutoff of 600 eV or four k-points moved an element's in r²SCAN by under 1% on average. No larger cell was tried, and no second code has repeated a film.", "lab_check": "Against seven measured couplings of Zn, Ga and O in crystalline oxides and hydroxides, r²SCAN's median miss was 20%, which misses our bar of 15%, LAK's 20% and HSE06's 18%. r²SCAN's were 20 to 26% too small at three Ga, 43% at the one Zn, and up to 17% too large at three O. With semicore potentials, which we tried afterwards, its median miss was 18%. We found none at In or H, or in a film.", "series": "Quadrupole couplings: added H atoms in amorphous In–Ga–Zn oxide (In:Ga:Zn = 1:2:1)", "cell": {"name": "cell 4, site 90", "atoms_with_no_defect": "In18 Ga36 Zn18 O99", "side_Å": 12.97, "film's_density_g/cm³": 5.66}, "charge": "−1", "hydrogen_is": "a hydroxyl", "atoms_within_4_Å_of_the_defect_or_described_below,_by_their_numbers_in_this_cell,_xyz_in_Å": "H 171: 0.00 0.00 0.00; O 90: -0.77 -0.43 0.40; Zn 61: -2.33 0.78 0.17; Zn 67: -0.34 -0.72 2.35; Zn 59: -0.95 -2.24 -0.73; O 133: -0.11 -1.32 -2.18; O 88: 0.30 2.54 -0.03; O 122: 1.53 -1.16 2.13; O 151: 2.71 1.00 0.61; Ga 52: 1.66 2.43 1.20; Ga 39: 0.69 2.49 -1.86; O 145: -2.94 0.45 -1.60; In 9: -1.61 -0.14 -3.06; O 166: 2.18 1.42 -2.30; O 100: -0.84 2.01 -2.74; O 157: -1.23 0.71 3.20; Ga 31: 3.37 0.66 -1.09; Ga 23: 1.34 -2.98 1.60; Ga 40: 3.10 -0.31 1.92; O 156: 3.09 -1.18 -1.77; O 73: -0.51 -2.62 2.64; O 72: -2.67 2.54 0.82; O 80: -0.03 -3.77 0.41; O 93: -2.62 -2.76 0.01; O 136: 1.38 2.16 2.99; O 74: -3.59 -0.09 1.63; In 5: 1.61 -2.02 -3.04; In 16: 3.39 -2.82 -0.29", "about_this_form": ["Its H is bonded as at charge +1, and metals nearby trap the two further electrons. Except in Ga-rich films with no In, such forms nearly always lie over their site's form at +1 in HSE06, even with the Fermi level at the conduction edge.", "The film doesn't go back once this defect is undone, so its changes include a lasting rearrangement."], "nuclei": [{"nucleus": "²H of atom 171", "is": "a hydroxyl's H", "neighbours_(and_how_many_O_each_metal_has)": "nearest O at 0.966 and 2.55 Å; its O has Zn at 1.99 Å (4 O), Zn at 2.02 Å (4 O), Zn at 2.14 Å (4 O)", "C_Q_MHz": {"r²SCAN": 0.301, "LAK": 0.302, "HSE06": 0.303}, "η": {"r²SCAN": 0.02, "LAK": 0.01, "HSE06": 0.02}}, {"nucleus": "¹⁷O of atom 90", "is": "a hydroxyl's O", "neighbours_(and_how_many_O_each_metal_has)": "Zn at 1.99 Å (4 O), Zn at 2.02 Å (4 O), Zn at 2.14 Å (4 O); H at 0.966 Å", "from_the_defect_Å": 0.97, "in_the_perfect_film": "Zn at 1.93 Å (4 O), Zn at 1.94 Å (4 O), Zn at 2.01 Å (4 O), Ga at 2.02 Å (5 O)", "moved_from_there_Å": 0.86, "in_the_perfect_film_in_r²SCAN": {"C_Q_MHz": 1.45, "η": 0.56}, "C_Q_MHz": {"r²SCAN": -6.43, "LAK": -6.77, "HSE06": -6.46}, "η": {"r²SCAN": 0.22, "LAK": 0.21, "HSE06": 0.22}}, {"nucleus": "¹¹⁵In of atom 16", "is": "a metal with a share of the trapped electrons", "neighbours": "O at 2.16, 2.23, 2.32 and 2.35 Å; nearest metal Ga at 2.79 Å", "from_the_defect_Å": 4.42, "in_the_perfect_film": "O at 2.01, 2.11, 2.11, 2.15 and 2.23 Å; nearest metal Ga at 3.09 Å", "moved_from_there_Å": 0.35, "s_electrons_gained_in_r²SCAN": 0.15, "in_the_perfect_film_in_r²SCAN": {"C_Q_MHz": -267, "η": 0.73}, "C_Q_MHz": {"r²SCAN": -263, "LAK": -278, "HSE06": -284}, "η": {"r²SCAN": 0.83, "LAK": 0.76, "HSE06": 0.79}}, {"nucleus": "⁷¹Ga of atom 23", "is": "a metal with a share of the trapped electrons", "neighbours": "O at 1.88, 1.91, 1.98 and 2.15 Å; nearest metal In at 2.79 Å", "from_the_defect_Å": 3.64, "in_the_perfect_film": "O at 1.86, 1.87, 1.88, 1.94 and 2.07 Å; nearest metal Zn at 2.85 Å", "moved_from_there_Å": 0.26, "s_electrons_gained_in_r²SCAN": 0.06, "in_the_perfect_film_in_r²SCAN": {"C_Q_MHz": 9.3, "η": 0.72}, "C_Q_MHz": {"r²SCAN": 10.3, "LAK": -10.3, "HSE06": 10.4}, "η": {"r²SCAN": 0.93, "LAK": 0.95, "HSE06": 0.95}}], "other_atoms_within_4_Å": {"columns": "the atom (and its neighbours), its distance from the defect in Å, C_Q in MHz in the perfect film in r²SCAN, the same here in r²SCAN, LAK and HSE06, and η here in r²SCAN", "rows": ["Zn 61 (4 O) 2.46 39.6 25.7 26.1 26.2 0.57", "Zn 67 (4 O) 2.48 17.5 -23.3 -23.5 -24.3 0.53", "Zn 59 (4 O) 2.54 -26.4 -33.3 -33.6 -34.7 0.24", "O 133 (In2Zn) 2.55 5.81 5.64 5.22 5.87 0.21", "O 88 (Ga2Zn) 2.55 5.09 4.96 4.59 5.14 0.79", "O 122 (Ga2Zn) 2.87 5.24 5.01 4.60 5.18 0.51", "O 151 (Ga3) 2.96 5.76 5.57 5.15 5.83 0.45", "Ga 52 (4 O) 3.18 11.8 14.6 14.6 15.0 0.31", "Ga 39 (4 O) 3.19 11.5 10.5 10.4 10.9 0.63", "O 145 (InZn2) 3.38 4.28 4.98 4.73 5.11 0.21", "In 9 (6 O) 3.46 -206 -187 -187 -199 0.52", "O 166 (InGa2) 3.47 5.87 5.77 5.48 5.98 0.40", "O 100 (InGa2) 3.50 6.37 6.45 6.07 6.67 0.38", "O 157 (InGaZn) 3.50 5.02 4.89 4.51 5.09 0.34", "Ga 31 (4 O, was 5 O) 3.60 25.7 22.8 23.1 23.6 0.65", "Ga 40 (4 O) 3.66 12.1 13.2 13.3 14.0 0.84", "O 156 (In3Ga) 3.75 -2.98 -3.29 -3.15 -3.41 0.61", "O 73 (In2GaZn) 3.75 -2.00 2.24 2.02 2.37 0.53", "O 72 (GaZn2) 3.78 3.26 2.95 2.79 3.04 0.41", "O 80 (InGa2Zn) 3.79 1.13 2.10 1.98 2.14 0.60", "O 93 (InGaZn2) 3.80 2.02 -2.86 -2.77 -2.95 0.45", "O 136 (InGa2) 3.93 5.61 5.61 5.27 5.79 0.60", "O 74 (InGa2Zn) 3.94 3.93 2.57 2.45 2.67 0.75", "In 5 (5 O) 3.99 119 -134 -132 -141 0.35"]}, "run_times": ["r²SCAN ground state, with core levels and field gradients, in VASP, 2 runs (171 to 172 atoms): 1,137 to 1,159 s each on 16 vCPUs (AMD EPYC).", "LAK ground state, with core levels and field gradients, in VASP (172 atoms): 1,084 s on 16 vCPUs (Intel Xeon).", "HSE06 ground state, with core levels and field gradients, in VASP (172 atoms): 4,026 s on 16 vCPUs (AMD EPYC)."]}